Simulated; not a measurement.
{"formula": "K3PmY2Te6", "space_group": "C2/m", "property": "band gap", "method": {"name": "HSE06, without phonons or spin–orbit coupling, but for the values that name the coupling", "program": "our DFT code", "known_error": "In our tests on six semiconductors with 4f electrons in the core, HSE06's gap was narrower than the measured one, mostly an edge of absorption, by 0.35 eV on average and by up to 0.6."}, "notes": ["HSE06's band edges were sought on its k-mesh, at points where the ground state's bands lie at or near their edges, and where its own levels pointed to a narrower gap. So a place that symmetry doesn't fix is usually taken from those bands, and is only rough.", "Real 4f levels can lie within the gap, and absorb light below it.", "Coordinates of k are in the reciprocal axes of the conventional cell.", "The remaining notes are on the crystal's structure and ground state.", "Pm is calculated as trivalent, with its 4f electrons held in the core, so their moment and levels are left out. Its PAW file is pslibrary's, regenerated with an added f projector that was set by agreement with VASP.", "The ground state's values with spin–orbit coupling are our DFT code's without it, plus the changes that VASP finds in r²SCAN, since our DFT code can't add it with our PAW files that hold 4f electrons in the core."], "caution": "The crystal's structure or ground state is in some doubt; see the notes after the results.", "structure": {"cell": {"a": 7.785, "b": 13.485, "c": 8.51, "beta": 107.76}, "sites": [["K", "2a", 0, 0, 0], ["K", "4g", 0, 0.3352, 0], ["Pm", "2d", 0, 0.5, 0.5], ["Y", "4h", 0, 0.1669, 0.5], ["Te", "4i", 0.2321, 0, 0.7131], ["Te", "8j", 0.2407, 0.3306, 0.7138]], "relaxed_in": "r²SCAN+rVV10", "starting_structure": "a calculated one from the Alexandria database"}, "values": {"band_gap_eV": 1.93, "gap_type": "indirect", "valence_top_at": "Γ", "conduction_bottom_at": "zone-boundary point k = (0.5, 0.5, −0.5)", "least_direct_gap_eV": 2.57, "least_direct_gap_at": "near k = (0, 0.84, 0)", "band_gap_with_spin_orbit_eV": 1.64, "least_direct_gap_with_spin_orbit_eV": 2.45}, "ground_state": {"method": "r²SCAN+rVV10", "program": "our DFT code", "energy_above_hull_meV_per_atom": 1, "band_gap_eV": 1.56, "band_gap_with_spin_orbit_eV": 1.27, "magnetic_order_without_4f_moments": "none"}, "notes_on_the_results": {"notes": ["The gap with spin–orbit coupling is HSE06's, less the 0.29 eV that the coupling takes from the gap in VASP's r²SCAN on this structure. That is only an estimate, and may be too wide, since VASP's band edges weren't searched for. The least direct gap with it is estimated in the same way. The coupling can't be added in our DFT code, since our PAW files with 4f electrons in the core are only scalar-relativistic.", "The remaining notes are on the crystal's structure and ground state.", "The ground state's band edges weren't searched for again with spin–orbit coupling, so its gap with that may be too wide."]}, "run_times": {"this_property": ["Our DFT code, HSE06 single point with band energies (12 atoms, 3×3×3 k-mesh, bands at 8 k-points): 5.4 min on 16 vCPUs (Intel Xeon)."]}}